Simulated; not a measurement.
{"material": "Pd₂As on GaN(000-1)", "family": "contacts to nitride semiconductors", "design": {"semiconductor": "GaN", "face": "(000-1)", "contact": "Pd2As"}, "name": "Pd₂As on GaN(000-1)", "semiconductor": "GaN", "semiconductor_face": "(000-1)", "contact": "Pd2As", "contact_structure": "relaxed from COD 9012381", "contact_space_group": "Cmc2_1", "spin": "none, so any magnetic order is left out", "terminating_element": null, "segregated_element": null, "method": "Periodic cells of alternating semiconductor and contact, each with two interfaces and its own orientation of the contact, which takes the strain. The learned potential PET-MAD chose each cell's endings and arrangement. Our DFT code then relaxed all but the semiconductor's middle in r²SCAN (PAW, 480 eV). A barrier joins r²SCAN's Fermi level to the bulk's HSE06 band edges through the electrostatic potential in that middle, with spin–orbit coupling in the valence edge. It is the named face's, and the interface energy is the mean of that face's and the opposite one's. The interface energy is against the bulk semiconductor and the strained contact, whose strain energy is the learned potential's, at the chemical potentials given, which are in the middle of any range that is left free, and against the pure element for any added atoms. That with no reservoir has each cell at the potentials that favour it least, of those that the two crystals allow. A relaxation has settled once its forces are under 0.12 eV/Å and the next step promises under 0.03 eV, or once they are under 0.35 eV/Å and two steps have gained under 0.03 eV.", "check_against_measurements": {"summary": "This method failed its comparison with measurements on such contacts. Against published electron barriers of 13 contacts on GaN and AlN, it was 1.16 eV off (root mean square), though studies of n-type and p-type layers differ by more than that among themselves. Within one study, the difference between two contacts was 1.00 eV off, which is worse than the 0.42 eV of predicting none. AlGaN₂, BN, most compounds and interface energies are unchecked. That comparison came before the search was made to favour stoichiometric faces, and a rerun of most of its cases was still worse than predicting none. The calculated gaps of GaN and AlN are 3.15 and 5.61 eV, against a measured 3.43 (Liu et al., MRS Proceedings) and 6.02 (Physical Review B 82, 075208, 2010). So these values are this method's, and aren't known to be a real contact's.", "properties": {}}, "notes": ["with one cell, the barrier is that of the arrangement found, and another search could give a different one", "on this polar face the barrier is rough, as the potential's slope in the semiconductor's middle is followed in a straight line to the face", "arsenic's chemical potential is against its layers as r²SCAN relaxed them, which lie much further apart than in grey arsenic", "every interface is clean and at 0 K; the search lets the outer 3 to 4 Å of each crystal mix, which for a reactive metal can take up most or all of the contact, as that may be only 11 Å thick", "the search is short and can miss the lowest arrangement, and the barriers have no image lowering or band bending", "the k-mesh is shifted to leave out the zone's centre, so states at a band's very edge aren't sampled; a negative barrier means that the Fermi level lies in the band, and its size is rough", "VASP supplied the band edges' small steps from the k-mesh to the true extrema, and the spin–orbit shift", "in choosing the cells, any more or less N than a stoichiometric face has was priced at whichever end of the semiconductor's range of chemical potentials favours it least", "the search could add or remove outer atoms, so the element that meets the contact needn't be the one that usually ends this face"], "electron_barrier_eV": 2.55, "hole_barrier_eV": 0.6, "hse06_band_gap_eV": 3.15, "interface_energy_J_per_m2": 1.76, "interface_energy_with_no_reservoir_J_per_m2": 1.94, "values_are": "means over the cells", "cells_without_a_result": 0, "barrier_standard_error_eV": 0.27, "barrier_standard_error_is": "from the 0.27 eV by which such a contact's cells usually scatter", "chemical_potentials_against_the_elements_eV": {"Ga": -0.65, "N": -0.65, "Pd": -0.28, "As": -0.57}, "cells": [{"contact_face": "(001)", "contact_strains_percent": [-1.7, -6.0], "area_angstrom2": 52.8, "formula": "As20Ga54N54Pd44", "electron_barrier_eV": 2.55, "hole_barrier_eV": 0.6, "interface_energy_J_per_m2": 1.76, "rough_electron_barrier_at_the_opposite_face_eV": 1.1, "k_mesh": [4, 4, 1], "largest_force_eV_per_angstrom": 0.087, "relaxation_settled": true, "thickest_mixed_layer_angstrom": 0.0, "contact_atoms": 64, "contact_atoms_over_3.6_angstrom_from_the_semiconductors": 52, "structure_from_the_learned_potential": {"lattice_angstrom": [[-3.188, 5.523, 0.0], [-6.377, -5.523, 0.0], [3.674, 0.3, 42.264]], "species": ["Pd", "Pd", "As", "As", "As", "As", "Pd", "Pd", "Pd", "Pd", "Pd", "Pd", "Ga", "Ga", "Ga", "Ga", "Ga", "Ga", "N", "N", "N", "N", "N", "N", "Ga", "Ga", "Ga", "Ga", "Ga", "Ga", "N", "N", "N", "N", "N", "N", "Ga", "Ga", "Ga", "Ga", "Ga", "Ga", "N", "N", "N", "N", "N", "N", "Ga", "Ga", "Ga", "Ga", "Ga", "Ga", "N", "N", "N", "N", "N", "N", "Ga", "Ga", "Ga", "Ga", "Ga", "Ga", "N", "N", "N", "N", "N", "N", "Ga", "Ga", "Ga", "Ga", "Ga", "Ga", "N", "N", "N", "N", "N", "N", "Ga", "Ga", "Ga", "Ga", "Ga", "Ga", "N", "N", "N", "N", "N", "N", "Ga", "Ga", "Ga", "Ga", "Ga", "Ga", "N", "N", "N", "N", "N", "N", "Ga", "Ga", "Ga", "Ga", "Ga", "Ga", "N", "N", "N", "N", "N", "N", "Pd", "Pd", "Pd", "Pd", "Pd", "Pd", "As", "As", "As", "As", "Pd", "Pd", "Pd", "Pd", "Pd", "Pd", "Pd", "Pd", "As", "As", "As", "As", "Pd", "Pd", "Pd", "Pd", "Pd", "Pd", "Pd", "Pd", "As", "As", "As", "As", "Pd", "Pd", "Pd", "Pd", "Pd", "Pd", "Pd", "Pd", "As", "As", "As", "As", "Pd", "Pd", "Pd", "Pd", "Pd", "Pd"], "cartesian_positions_angstrom": [[-5.752, 0.351, -15.137], [-4.158, -2.41, -15.136], [-4.896, 2.686, -14.426], [-3.303, -0.076, -14.426], [-7.895, -0.879, -14.204], [-6.302, -3.641, -14.203], [-2.183, 2.42, -13.258], [-0.587, -0.343, -13.258], [-7.501, 1.189, -12.919], [-5.906, -1.572, -12.919], [-3.033, -1.756, -12.625], [-4.628, 1.005, -12.626], [-1.604, 2.752, -10.793], [-0.009, -0.01, -10.793], [-6.387, -0.01, -10.744], [-4.793, -2.771, -10.744], [-3.169, 0.006, -10.666], [-4.764, 2.767, -10.665], [-1.581, 0.924, -10.08], [-3.175, 3.685, -10.08], [-4.791, 0.911, -10.026], [-3.197, -1.85, -10.026], [-6.395, -1.855, -10.067], [-7.99, 0.906, -10.067], [-1.584, 0.922, -8.105], [-3.179, 3.684, -8.104], [-7.976, 0.914, -8.096], [-6.382, -1.847, -8.096], [-4.785, 0.915, -8.05], [-3.191, -1.846, -8.05], [-4.774, 2.762, -7.468], [-3.18, 0.001, -7.468], [-6.383, -0.007, -7.469], [-4.789, -2.768, -7.469], [-0.002, -0.005, -7.473], [-1.596, 2.756, -7.473], [-6.38, -0.003, -5.501], [-4.777, 2.763, -5.498], [-4.786, -2.764, -5.501], [-3.183, 0.002, -5.498], [-7.971, -2.763, -5.508], [-0.0, -0.001, -5.508], [-7.973, 0.918, -4.878], [-3.188, -1.842, -4.881], [-6.378, -1.843, -4.878], [-4.783, 0.919, -4.881], [-3.186, 3.681, -4.878], [-1.592, 0.92, -4.878], [-7.971, 0.92, -2.917], [-3.188, -1.841, -2.917], [-6.377, -1.841, -2.917], [-4.783, 0.92, -2.917], [-3.188, 3.682, -2.917], [-1.594, 0.92, -2.917], [-6.377, 0.0, -2.277], [-4.783, 2.761, -2.277], [-4.783, -2.761, -2.277], [-3.188, 0.0, -2.277], [-7.971, -2.761, -2.277], [0.0, 0.0, -2.277], [-6.377, 0.0, -0.32], [-4.783, 2.761, -0.32], [-4.783, -2.761, -0.32], [-3.188, 0.0, -0.32], [-7.971, -2.761, -0.32], [0.0, 0.0, -0.32], [-7.971, 0.92, 0.32], [-3.188, -1.841, 0.32], [-6.377, -1.841, 0.32], [-4.783, 0.92, 0.32], [-3.188, 3.682, 0.32], [-1.594, 0.92, 0.32], [-7.971, 0.92, 2.277], [-3.188, -1.841, 2.277], [-6.377, -1.841, 2.277], [-4.783, 0.92, 2.277], [-3.188, 3.682, 2.277], [-1.594, 0.92, 2.277], [-6.377, 0.0, 2.917], [-4.783, 2.761, 2.917], [-4.783, -2.761, 2.917], [-3.188, 0.0, 2.917], [-7.971, -2.761, 2.917], [0.0, 0.0, 2.917], [-6.379, 0.001, 4.878], [-4.778, 2.766, 4.878], [-4.785, -2.76, 4.878], [-3.184, 0.005, 4.878], [-7.97, -2.758, 4.875], [0.002, 0.003, 4.875], [-7.975, 0.92, 5.505], [-3.189, -1.839, 5.492], [-6.381, -1.841, 5.505], [-4.783, 0.922, 5.492], [-3.182, 3.688, 5.511], [-1.588, 0.926, 5.51], [-4.782, 0.924, 7.454], [-3.188, -1.838, 7.454], [-3.173, 3.693, 7.48], [-1.579, 0.932, 7.48], [-6.389, -1.845, 7.472], [-7.983, 0.917, 7.472], [-6.38, 0.001, 8.061], [-4.786, -2.76, 8.061], [-4.774, 2.77, 8.055], [-3.179, 0.008, 8.055], [-1.598, 2.762, 8.141], [-0.004, 0.001, 8.141], [-6.393, -0.004, 10.028], [-4.799, -2.766, 10.028], [-3.162, 0.019, 10.013], [-4.757, 2.78, 10.013], [-1.598, 2.764, 10.157], [-0.003, 0.002, 10.157], [-4.778, 0.927, 10.518], [-3.184, -1.834, 10.518], [-6.368, -1.831, 10.641], [-7.962, 0.93, 10.641], [-1.607, 0.917, 10.74], [-3.202, 3.678, 10.74], [-4.693, 0.977, 12.584], [-3.1, -1.784, 12.584], [-7.595, 1.144, 12.724], [-6.004, -1.616, 12.725], [-1.896, 0.75, 12.88], [-3.491, 3.514, 12.88], [-7.777, -2.646, 14.011], [-9.369, 0.116, 14.012], [-6.011, 2.052, 14.338], [-4.418, -0.709, 14.338], [-5.247, -3.026, 15.111], [-6.842, -0.264, 15.112], [-3.764, 1.507, 15.184], [-2.17, -1.253, 15.183], [-1.103, 1.206, 15.938], [-2.698, 3.966, 15.938], [-4.603, -0.814, 16.838], [-6.197, 1.949, 16.838], [-5.591, -3.22, 17.563], [-7.185, -0.459, 17.564], [-2.582, 0.357, 17.712], [-4.176, 3.118, 17.713], [-1.683, 2.714, 18.344], [-0.089, -0.048, 18.345], [-3.031, -1.743, 19.043], [-4.626, 1.018, 19.042], [-5.841, -1.521, 19.415], [-7.436, 1.241, 19.414], [-2.088, 0.642, 20.284], [-3.682, 3.403, 20.284], [-7.626, -2.558, 20.968], [-9.221, 0.204, 20.968], [-4.214, -0.584, 21.154], [-5.808, 2.177, 21.154], [-5.084, -2.926, 21.821], [-6.678, -0.163, 21.82], [-3.744, 1.527, 22.492], [-2.15, -1.235, 22.491], [-0.936, 1.306, 22.865], [-2.53, 4.068, 22.865], [-4.682, -0.854, 23.758], [-6.276, 1.908, 23.759], [-5.521, -3.178, 24.422], [-7.115, -0.416, 24.422], [-2.547, 0.379, 24.603], [-4.141, 3.14, 24.603], [-1.632, 2.747, 25.243], [-0.038, -0.015, 25.243], [-3.028, -1.738, 25.926], [-4.623, 1.023, 25.926], [-5.823, -1.509, 26.386], [-7.418, 1.252, 26.386]]}, "structure_relaxed_in_r2scan": {"lattice_angstrom": [[-3.188, 5.523, 0.0], [-6.377, -5.523, 0.0], [3.614, 0.289, 42.338]], "species": ["Pd", "Pd", "As", "As", "As", "As", "Pd", "Pd", "Pd", "Pd", "Pd", "Pd", "Ga", "Ga", "Ga", "Ga", "Ga", "Ga", "N", "N", "N", "N", "N", "N", "Ga", "Ga", "Ga", "Ga", "Ga", "Ga", "N", "N", "N", "N", "N", "N", "Ga", "Ga", "Ga", "Ga", "Ga", "Ga", "N", "N", "N", "N", "N", "N", "Ga", "Ga", "Ga", "Ga", "Ga", "Ga", "N", "N", "N", "N", "N", "N", "Ga", "Ga", "Ga", "Ga", "Ga", "Ga", "N", "N", "N", "N", "N", "N", "Ga", "Ga", "Ga", "Ga", "Ga", "Ga", "N", "N", "N", "N", "N", "N", "Ga", "Ga", "Ga", "Ga", "Ga", "Ga", "N", "N", "N", "N", "N", "N", "Ga", "Ga", "Ga", "Ga", "Ga", "Ga", "N", "N", "N", "N", "N", "N", "Ga", "Ga", "Ga", "Ga", "Ga", "Ga", "N", "N", "N", "N", "N", "N", "Pd", "Pd", "Pd", "Pd", "Pd", "Pd", "As", "As", "As", "As", "Pd", "Pd", "Pd", "Pd", "Pd", "Pd", "Pd", "Pd", "As", "As", "As", "As", "Pd", "Pd", "Pd", "Pd", "Pd", "Pd", "Pd", "Pd", "As", "As", "As", "As", "Pd", "Pd", "Pd", "Pd", "Pd", "Pd", "Pd", "Pd", "As", "As", "As", "As", "Pd", "Pd", "Pd", "Pd", "Pd", "Pd"], "cartesian_positions_angstrom": [[-5.758, 0.314, -15.124], [-4.164, -2.448, -15.124], [-4.864, 2.726, -14.467], [-3.27, -0.035, -14.467], [-7.903, -0.883, -14.204], [-6.31, -3.645, -14.202], [-2.192, 2.401, -13.301], [-0.597, -0.363, -13.301], [-7.514, 1.181, -12.898], [-5.92, -1.58, -12.898], [-3.025, -1.734, -12.659], [-4.619, 1.027, -12.659], [-1.608, 2.748, -10.824], [-0.014, -0.013, -10.824], [-6.378, -0.001, -10.754], [-4.784, -2.762, -10.754], [-3.19, -0.002, -10.669], [-4.784, 2.759, -10.669], [-1.588, 0.919, -10.094], [-3.182, 3.681, -10.094], [-4.79, 0.914, -9.997], [-3.196, -1.848, -9.997], [-6.403, -1.857, -10.069], [-7.998, 0.904, -10.069], [-1.582, 0.924, -8.123], [-3.177, 3.686, -8.123], [-7.976, 0.915, -8.111], [-6.382, -1.846, -8.111], [-4.784, 0.918, -8.047], [-3.189, -1.844, -8.047], [-4.77, 2.767, -7.456], [-3.175, 0.005, -7.456], [-6.384, -0.006, -7.461], [-4.79, -2.768, -7.462], [-0.001, -0.004, -7.472], [-1.596, 2.758, -7.472], [-6.382, -0.005, -5.502], [-4.776, 2.764, -5.497], [-4.788, -2.766, -5.502], [-3.182, 0.002, -5.497], [-7.972, -2.764, -5.513], [-0.001, -0.002, -5.513], [-7.974, 0.918, -4.876], [-3.19, -1.843, -4.878], [-6.38, -1.844, -4.876], [-4.784, 0.918, -4.878], [-3.185, 3.682, -4.875], [-1.591, 0.921, -4.875], [-7.971, 0.92, -2.917], [-3.188, -1.841, -2.917], [-6.377, -1.841, -2.917], [-4.783, 0.92, -2.917], [-3.188, 3.682, -2.917], [-1.594, 0.92, -2.917], [-6.377, 0.0, -2.277], [-4.783, 2.761, -2.277], [-4.783, -2.761, -2.277], [-3.188, 0.0, -2.277], [-7.971, -2.761, -2.277], [0.0, 0.0, -2.277], [-6.377, 0.0, -0.32], [-4.783, 2.761, -0.32], [-4.783, -2.761, -0.32], [-3.188, 0.0, -0.32], [-7.971, -2.761, -0.32], [0.0, 0.0, -0.32], [-7.971, 0.92, 0.32], [-3.188, -1.841, 0.32], [-6.377, -1.841, 0.32], [-4.783, 0.92, 0.32], [-3.188, 3.682, 0.32], [-1.594, 0.92, 0.32], [-7.971, 0.92, 2.277], [-3.188, -1.841, 2.277], [-6.377, -1.841, 2.277], [-4.783, 0.92, 2.277], [-3.188, 3.682, 2.277], [-1.594, 0.92, 2.277], [-6.377, 0.0, 2.917], [-4.783, 2.761, 2.917], [-4.783, -2.761, 2.917], [-3.188, 0.0, 2.917], [-7.971, -2.761, 2.917], [0.0, 0.0, 2.917], [-6.381, 0.001, 4.88], [-4.78, 2.766, 4.88], [-4.786, -2.761, 4.88], [-3.186, 0.004, 4.88], [-7.972, -2.759, 4.876], [-0.001, 0.002, 4.876], [-7.977, 0.92, 5.504], [-3.189, -1.838, 5.492], [-6.383, -1.841, 5.504], [-4.783, 0.923, 5.492], [-3.183, 3.688, 5.512], [-1.588, 0.926, 5.512], [-4.784, 0.925, 7.452], [-3.19, -1.836, 7.452], [-3.175, 3.694, 7.48], [-1.581, 0.933, 7.48], [-6.39, -1.842, 7.47], [-7.984, 0.919, 7.47], [-6.382, 0.003, 8.062], [-4.788, -2.758, 8.062], [-4.775, 2.772, 8.055], [-3.181, 0.01, 8.055], [-1.598, 2.764, 8.148], [-0.003, 0.003, 8.149], [-6.409, -0.008, 10.027], [-4.815, -2.769, 10.027], [-3.169, 0.018, 10.011], [-4.763, 2.78, 10.011], [-1.604, 2.761, 10.159], [-0.01, -0.0, 10.159], [-4.79, 0.924, 10.515], [-3.196, -1.837, 10.515], [-6.379, -1.83, 10.651], [-7.973, 0.931, 10.652], [-1.614, 0.914, 10.752], [-3.208, 3.675, 10.752], [-4.645, 0.995, 12.554], [-3.051, -1.767, 12.554], [-7.515, 1.183, 12.696], [-5.921, -1.577, 12.696], [-1.857, 0.758, 12.892], [-3.452, 3.52, 12.892], [-7.706, -2.617, 14.0], [-9.3, 0.144, 14.0], [-5.982, 2.07, 14.359], [-4.388, -0.692, 14.359], [-5.234, -3.002, 15.106], [-6.828, -0.24, 15.107], [-3.764, 1.513, 15.162], [-2.169, -1.247, 15.161], [-1.096, 1.208, 15.9], [-2.69, 3.969, 15.899], [-4.623, -0.804, 16.841], [-6.217, 1.959, 16.841], [-5.605, -3.233, 17.562], [-7.199, -0.472, 17.562], [-2.572, 0.347, 17.691], [-4.166, 3.108, 17.691], [-1.706, 2.698, 18.343], [-0.112, -0.064, 18.343], [-3.052, -1.76, 19.027], [-4.647, 1.001, 19.027], [-5.857, -1.536, 19.417], [-7.451, 1.226, 19.416], [-2.121, 0.616, 20.293], [-3.715, 3.376, 20.293], [-7.645, -2.57, 20.987], [-9.24, 0.191, 20.987], [-4.237, -0.601, 21.172], [-5.831, 2.16, 21.171], [-5.099, -2.947, 21.815], [-6.694, -0.185, 21.814], [-3.742, 1.528, 22.479], [-2.148, -1.234, 22.478], [-0.934, 1.302, 22.887], [-2.529, 4.064, 22.886], [-4.687, -0.856, 23.764], [-6.281, 1.905, 23.764], [-5.516, -3.176, 24.419], [-7.11, -0.414, 24.418], [-2.54, 0.372, 24.647], [-4.135, 3.133, 24.647], [-1.656, 2.732, 25.287], [-0.061, -0.03, 25.287], [-3.04, -1.751, 25.913], [-4.635, 1.01, 25.912], [-5.841, -1.51, 26.388], [-7.436, 1.252, 26.388]]}}], "notes_on_the_results": {"notes": ["the search could add or remove atoms at the chemical potentials given, as if from a reservoir, and the interface energy includes what that gained; had the two crystals been their only source, with pure elements left over, the same cells would give 1.94 J/m², or less if those elements reacted in turn"]}, "run_times": ["structure search with the learned potential PET-MAD (172 atoms): 496 s on 16 vCPUs (Intel Xeon).", "r²SCAN relaxation in our DFT code (172 atoms): 169 s on 16 vCPUs (AMD EPYC).", "r²SCAN single point in our DFT code (172 atoms): 1,435 s on 16 vCPUs (Intel Xeon)."]}